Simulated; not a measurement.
{"material": "NbRh on 3C-SiC(110)", "family": "contacts to silicon carbide", "design": {"semiconductor": "3C-SiC", "face": "(110)", "contact": "NbRh"}, "name": "NbRh on 3C-SiC(110)", "semiconductor": "3C-SiC", "semiconductor_face": "(110)", "contact": "NbRh", "contact_structure": "relaxed from COD 2310202", "contact_space_group": "P4/mmm", "spin": "none, so any magnetic order is left out", "terminating_element": null, "segregated_element": null, "method": "Periodic cells of alternating semiconductor and contact, each with two interfaces and its own orientation of the contact, which takes the strain. The learned potential PET-MAD chose each cell's endings and arrangement. Our DFT code then relaxed all but the semiconductor's middle in r²SCAN (PAW, 480 eV). A barrier joins r²SCAN's Fermi level to the bulk's HSE06 band edges through the electrostatic potential in that middle, with spin–orbit coupling in the valence edge. It and the interface energy are means of the cell's two interfaces. The interface energy is against the bulk semiconductor and the strained contact, whose strain energy is the learned potential's, at the chemical potentials given, which are in the middle of any range that is left free, and against the pure element for any added atoms. That with no reservoir has each cell at the potentials that favour it least, of those that the two crystals allow. A relaxation has settled once its forces are under 0.12 eV/Å and the next step promises under 0.03 eV, or once they are under 0.35 eV/Å and two steps have gained under 0.03 eV.", "check_against_measurements": {"summary": "This method failed its comparison with measurements on such contacts. Against 8 published barriers of cleanly laid or reacted contacts on bare 6H-SiC, it was 0.39 eV off (root mean square), and 0.18 eV too high on average. Seven more, on oxygen-covered 3C-SiC, were 0.71 eV too low. Over all 15, the difference between two contacts was 0.51 eV off, which is worse than the 0.41 eV of predicting none, and had the right sign in only 12 of 23 pairs that differ by 0.2 eV or more. Most compounds, and interface energies, are unchecked. The calculated gaps are 0.11 to 0.14 eV under the measured ones in Hara's thesis (Kyoto University). So these values are this method's, and aren't known to be a real contact's.", "properties": {}}, "notes": ["every interface is clean and at 0 K; the search lets the outer 3 to 4 Å of each crystal mix, which for a reactive metal can take up most or all of the contact, as that may be only 11 Å thick", "the search is short and can miss the lowest arrangement, and the barriers have no image lowering or band bending", "the k-mesh is shifted to leave out the zone's centre, so states at a band's very edge aren't sampled; a negative barrier means that the Fermi level lies in the band, and its size is rough", "VASP supplied the band edges' small steps from the k-mesh to the true extrema, and the spin–orbit shift"], "caution": "Some of these results are doubtful; see the notes after them.", "electron_barrier_eV": 0.79, "hole_barrier_eV": 1.43, "hse06_band_gap_eV": 2.22, "interface_energy_J_per_m2": 1.56, "interface_energy_with_no_reservoir_J_per_m2": 1.85, "values_are": "means over the cells", "cells_without_a_result": 0, "barrier_standard_error_eV": 0.27, "barrier_standard_error_is": "from the 0.27 eV by which such a contact's cells usually scatter", "chemical_potentials_against_the_elements_eV": {"Si": -0.36, "C": -0.36, "Nb": -0.45, "Rh": -0.45}, "cells": [{"contact_face": "(111)", "contact_strains_percent": [1.9, 0.2], "area_angstrom2": 53.6, "formula": "C49Nb21Rh23Si52", "electron_barrier_eV": 0.79, "hole_barrier_eV": 1.43, "interface_energy_J_per_m2": 1.56, "rough_electron_barriers_at_the_semiconductors_upper_and_lower_faces_from_the_field_in_its_middle_eV": [0.63, 0.95], "k_mesh": [4, 4, 1], "largest_force_eV_per_angstrom": 0.107, "relaxation_settled": true, "thickest_mixed_layer_angstrom": 1.8, "contact_atoms": 44, "contact_atoms_over_3.6_angstrom_from_the_semiconductors": 24, "structure_from_the_learned_potential": {"lattice_angstrom": [[6.157, 4.354, 0.0], [-6.157, 4.354, 0.0], [-0.069, 0.647, 32.929]], "species": ["Nb", "Nb", "Nb", "Rh", "Rh", "Rh", "Si", "Nb", "Nb", "Rh", "Rh", "Nb", "Si", "Si", "Si", "C", "Si", "Si", "Si", "C", "C", "Si", "C", "C", "C", "C", "C", "Si", "Si", "Si", "Si", "C", "Si", "C", "Si", "C", "Si", "C", "Si", "C", "Si", "C", "Si", "C", "Si", "C", "Si", "C", "Si", "C", "Si", "C", "Si", "C", "Si", "C", "Si", "C", "Si", "C", "Si", "C", "Si", "C", "Si", "C", "Si", "C", "Si", "C", "Si", "C", "Si", "C", "Si", "C", "Si", "C", "Si", "C", "Si", "C", "Si", "C", "Si", "C", "Si", "C", "Si", "C", "Si", "C", "Si", "C", "Si", "C", "C", "C", "C", "Si", "Si", "Si", "Si", "C", "Si", "Si", "Si", "C", "C", "C", "C", "Si", "Rh", "Rh", "Rh", "Nb", "Nb", "Nb", "Rh", "Rh", "Rh", "Nb", "Nb", "Nb", "Rh", "Rh", "Rh", "Nb", "Nb", "Nb", "Rh", "Rh", "Rh", "Nb", "Nb", "Nb", "Rh", "Rh", "Rh", "Nb", "Nb", "Nb", "Rh", "Rh", "Rh"], "cartesian_positions_angstrom": [[-0.648, 5.358, -13.356], [0.749, 1.023, -13.347], [3.154, 5.411, -13.304], [-3.012, 4.144, -12.749], [-0.972, 7.907, -12.394], [1.054, 3.54, -12.319], [3.11, 2.331, -12.202], [1.438, 6.676, -11.522], [-1.283, 2.152, -11.375], [-1.598, 5.565, -10.716], [1.663, 1.215, -10.701], [3.159, 4.19, -10.361], [6.0, 4.232, -10.167], [0.216, 4.248, -10.104], [-3.011, 3.886, -10.085], [1.628, 5.448, -9.86], [-1.54, 6.523, -8.516], [-1.547, 2.163, -8.504], [1.564, 2.171, -8.511], [0.012, 3.242, -8.484], [-0.011, 7.633, -8.478], [1.53, 6.547, -8.403], [3.096, 3.26, -8.416], [-3.082, 3.223, -8.354], [-1.53, 5.436, -6.946], [-1.534, 1.079, -6.945], [1.542, 1.085, -6.946], [0.0, 0.007, -6.948], [-0.005, 4.341, -6.941], [3.075, 4.352, -6.936], [-3.072, 4.369, -6.911], [1.523, 5.431, -6.896], [1.536, 6.532, -5.378], [-0.002, 3.26, -5.392], [-1.536, 6.533, -5.401], [-3.079, 3.268, -5.376], [-1.541, 2.177, -5.396], [3.08, 3.267, -5.382], [1.541, 2.177, -5.4], [0.002, 7.625, -5.396], [-3.079, 4.354, -3.848], [1.539, 5.442, -3.848], [0.0, 0.0, -3.848], [-1.539, 5.442, -3.848], [0.0, 4.354, -3.848], [-1.539, 1.088, -3.848], [3.079, 4.354, -3.848], [1.539, 1.088, -3.848], [-1.539, 6.531, -2.309], [-3.079, 3.265, -2.309], [1.539, 2.177, -2.309], [0.0, 7.619, -2.309], [1.539, 6.531, -2.309], [0.0, 3.265, -2.309], [-1.539, 2.177, -2.309], [3.079, 3.265, -2.309], [-6.157, 4.354, -0.77], [-1.539, 5.442, -0.77], [3.079, 4.354, -0.77], [1.539, 1.088, -0.77], [-3.079, 4.354, -0.77], [1.539, 5.442, -0.77], [0.0, 4.354, -0.77], [-1.539, 1.088, -0.77], [1.539, 2.177, 0.77], [0.0, 7.619, 0.77], [-1.539, 2.177, 0.77], [3.079, 3.265, 0.77], [-1.539, 6.531, 0.77], [-3.079, 3.265, 0.77], [1.539, 6.531, 0.77], [0.0, 3.265, 0.77], [3.079, 4.354, 2.309], [1.539, 1.088, 2.309], [0.0, 4.354, 2.309], [-1.539, 1.088, 2.309], [-6.157, 4.354, 2.309], [-1.539, 5.442, 2.309], [-3.079, 4.354, 2.309], [1.539, 5.442, 2.309], [-1.539, 2.177, 3.848], [3.079, 3.265, 3.848], [1.539, 6.531, 3.848], [0.0, 3.265, 3.848], [1.539, 2.177, 3.848], [0.0, 7.619, 3.848], [-1.539, 6.531, 3.848], [-3.079, 3.265, 3.848], [0.005, 4.355, 5.383], [-1.54, 1.097, 5.397], [-3.079, 4.345, 5.415], [1.54, 5.45, 5.398], [3.079, 4.371, 5.352], [-4.62, 5.434, 5.392], [-0.004, 0.002, 5.383], [-1.537, 5.434, 5.392], [3.079, 3.238, 6.839], [0.0, 7.604, 6.916], [-0.0, 3.25, 6.918], [-1.538, 6.516, 6.933], [1.538, 2.162, 6.934], [1.551, 6.532, 6.964], [-1.55, 2.178, 6.964], [-3.079, 3.26, 6.987], [3.078, 4.329, 8.317], [-0.015, -0.014, 8.448], [0.014, 4.339, 8.452], [-1.577, 5.474, 8.483], [1.579, 1.122, 8.485], [1.556, 5.421, 8.488], [4.6, 5.422, 8.488], [-3.078, 4.319, 8.612], [3.076, 2.512, 9.886], [-0.982, 2.625, 9.965], [0.982, 6.982, 9.965], [3.07, 5.417, 10.581], [-0.986, 5.439, 10.64], [0.978, 1.082, 10.639], [-3.079, 3.985, 11.337], [1.05, 3.827, 11.5], [5.098, 3.829, 11.498], [-1.103, 2.239, 12.545], [1.085, 6.591, 12.548], [-3.083, 6.559, 12.55], [3.071, 4.877, 13.222], [-5.156, 4.876, 13.264], [-1.018, 4.871, 13.268], [-1.046, 7.5, 14.193], [-3.091, 3.179, 14.215], [1.022, 3.147, 14.198], [1.033, 5.746, 15.09], [-1.055, 1.395, 15.084], [-3.09, 5.743, 15.095], [3.06, 4.017, 15.905], [-5.232, 3.98, 15.879], [-0.954, 3.979, 15.89], [-0.997, 6.564, 16.92], [-3.087, 2.352, 16.892], [0.973, 2.216, 16.926], [1.182, 4.946, 17.729], [4.954, 4.941, 17.715], [-3.095, 4.922, 17.598], [3.067, 3.089, 18.511], [1.006, 7.776, 18.62], [-1.034, 3.424, 18.661]]}, "structure_relaxed_in_r2scan": {"lattice_angstrom": [[6.157, 4.354, 0.0], [-6.157, 4.354, 0.0], [-0.311, 0.783, 32.981]], "species": ["Nb", "Nb", "Nb", "Rh", "Rh", "Rh", "Si", "Nb", "Nb", "Rh", "Rh", "Nb", "Si", "Si", "Si", "C", "Si", "Si", "Si", "C", "C", "Si", "C", "C", "C", "C", "C", "Si", "Si", "Si", "Si", "C", "Si", "C", "Si", "C", "Si", "C", "Si", "C", "Si", "C", "Si", "C", "Si", "C", "Si", "C", "Si", "C", "Si", "C", "Si", "C", "Si", "C", "Si", "C", "Si", "C", "Si", "C", "Si", "C", "Si", "C", "Si", "C", "Si", "C", "Si", "C", "Si", "C", "Si", "C", "Si", "C", "Si", "C", "Si", "C", "Si", "C", "Si", "C", "Si", "C", "Si", "C", "Si", "C", "Si", "C", "Si", "C", "C", "C", "C", "Si", "Si", "Si", "Si", "C", "Si", "Si", "Si", "C", "C", "C", "C", "Si", "Rh", "Rh", "Rh", "Nb", "Nb", "Nb", "Rh", "Rh", "Rh", "Nb", "Nb", "Nb", "Rh", "Rh", "Rh", "Nb", "Nb", "Nb", "Rh", "Rh", "Rh", "Nb", "Nb", "Nb", "Rh", "Rh", "Rh", "Nb", "Nb", "Nb", "Rh", "Rh", "Rh"], "cartesian_positions_angstrom": [[-0.661, 5.408, -13.28], [0.737, 1.1, -13.413], [3.334, 5.532, -13.276], [-3.0, 4.181, -12.773], [-0.94, 7.968, -12.378], [1.11, 3.627, -12.359], [3.116, 2.353, -12.186], [1.474, 6.688, -11.533], [-1.223, 2.168, -11.366], [-1.6, 5.617, -10.705], [1.634, 1.198, -10.73], [3.146, 4.205, -10.376], [5.984, 4.244, -10.108], [0.212, 4.261, -10.095], [-2.983, 3.916, -10.07], [1.592, 5.474, -9.863], [-1.537, 6.526, -8.491], [-1.55, 2.159, -8.499], [1.556, 2.166, -8.523], [0.012, 3.243, -8.487], [-0.017, 7.63, -8.453], [1.534, 6.559, -8.384], [3.099, 3.273, -8.43], [-3.08, 3.225, -8.358], [-1.54, 5.434, -6.935], [-1.532, 1.088, -6.936], [1.544, 1.091, -6.945], [0.0, 0.015, -6.93], [-0.011, 4.347, -6.935], [3.082, 4.363, -6.929], [-3.077, 4.369, -6.903], [1.524, 5.432, -6.897], [1.533, 6.531, -5.374], [-0.003, 3.259, -5.394], [-1.535, 6.533, -5.396], [-3.083, 3.264, -5.377], [-1.542, 2.179, -5.392], [3.083, 3.268, -5.388], [1.543, 2.182, -5.399], [0.002, 7.625, -5.392], [-3.079, 4.354, -3.848], [1.539, 5.442, -3.848], [0.0, 0.0, -3.848], [-1.539, 5.442, -3.848], [0.0, 4.354, -3.848], [-1.539, 1.088, -3.848], [3.079, 4.354, -3.848], [1.539, 1.088, -3.848], [-1.539, 6.531, -2.309], [-3.079, 3.265, -2.309], [1.539, 2.177, -2.309], [0.0, 7.619, -2.309], [1.539, 6.531, -2.309], [0.0, 3.265, -2.309], [-1.539, 2.177, -2.309], [3.079, 3.265, -2.309], [-6.157, 4.354, -0.77], [-1.539, 5.442, -0.77], [3.079, 4.354, -0.77], [1.539, 1.088, -0.77], [-3.079, 4.354, -0.77], [1.539, 5.442, -0.77], [0.0, 4.354, -0.77], [-1.539, 1.088, -0.77], [1.539, 2.177, 0.77], [0.0, 7.619, 0.77], [-1.539, 2.177, 0.77], [3.079, 3.265, 0.77], [-1.539, 6.531, 0.77], [-3.079, 3.265, 0.77], [1.539, 6.531, 0.77], [0.0, 3.265, 0.77], [3.079, 4.354, 2.309], [1.539, 1.088, 2.309], [0.0, 4.354, 2.309], [-1.539, 1.088, 2.309], [-6.157, 4.354, 2.309], [-1.539, 5.442, 2.309], [-3.079, 4.354, 2.309], [1.539, 5.442, 2.309], [-1.539, 2.177, 3.848], [3.079, 3.265, 3.848], [1.539, 6.531, 3.848], [0.0, 3.265, 3.848], [1.539, 2.177, 3.848], [0.0, 7.619, 3.848], [-1.539, 6.531, 3.848], [-3.079, 3.265, 3.848], [0.007, 4.352, 5.382], [-1.538, 1.097, 5.408], [-3.075, 4.343, 5.414], [1.544, 5.446, 5.394], [3.082, 4.37, 5.355], [-4.614, 5.433, 5.395], [-0.0, 0.008, 5.373], [-1.535, 5.431, 5.383], [3.086, 3.245, 6.857], [0.005, 7.598, 6.885], [0.016, 3.252, 6.914], [-1.533, 6.52, 6.908], [1.54, 2.162, 6.942], [1.563, 6.532, 6.95], [-1.537, 2.178, 6.988], [-3.072, 3.263, 6.984], [3.071, 4.332, 8.351], [-0.0, -0.05, 8.406], [0.064, 4.342, 8.45], [-1.558, 5.458, 8.43], [1.572, 1.122, 8.503], [1.57, 5.456, 8.481], [4.636, 5.432, 8.552], [-3.085, 4.336, 8.596], [2.817, 2.589, 10.014], [-1.14, 2.874, 9.978], [0.897, 6.955, 10.05], [3.152, 5.428, 10.622], [-1.212, 5.582, 10.513], [0.673, 1.028, 10.609], [-3.255, 4.151, 11.415], [0.868, 4.086, 11.512], [4.937, 3.678, 11.737], [-1.212, 2.346, 12.503], [1.03, 6.669, 12.596], [-3.436, 6.699, 12.6], [2.937, 4.986, 13.295], [-5.344, 4.961, 13.309], [-1.198, 5.177, 13.219], [-1.191, 7.664, 14.447], [-3.211, 3.322, 14.192], [0.784, 3.33, 14.204], [0.884, 5.928, 15.143], [-1.217, 1.568, 15.12], [-3.286, 5.924, 15.115], [2.886, 4.199, 16.001], [-5.374, 4.168, 16.001], [-1.16, 4.175, 15.807], [-1.171, 6.651, 17.042], [-3.24, 2.553, 16.913], [0.777, 2.499, 16.936], [1.077, 5.158, 17.798], [4.819, 5.115, 17.768], [-3.389, 5.124, 17.628], [2.882, 3.311, 18.59], [0.836, 7.867, 18.718], [-1.231, 3.72, 18.603]]}}], "notes_on_the_results": {"notes": ["in its cell the two crystals have mixed, so the interface isn't abrupt: the barrier there is that of the mixed layer found, and not of the contact's own crystal and face, and the interface energy includes the heat of that reaction, as far as this thin cell and short search let it go", "the search could add or remove atoms at the chemical potentials given, as if from a reservoir, and the interface energy includes what that gained; had the two crystals been their only source, with pure elements left over, the same cells would give 1.85 J/m², or less if those elements reacted in turn"]}, "run_times": ["structure search with the learned potential PET-MAD, 3 runs (112 to 180 atoms): 470 to 1,108 s each on 16 vCPUs (AMD EPYC, Intel Xeon).", "r²SCAN relaxation in our DFT code (145 atoms): 288 s on 16 vCPUs (Intel Xeon).", "r²SCAN single point in our DFT code (145 atoms): 505 s on 16 vCPUs (Intel Xeon)."]}